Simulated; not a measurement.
{"formula": "SrB2C2", "space_group": "I4/mcm", "property": "phonon spectrum", "method": {"name": "harmonic phonons by finite displacements in r²SCAN", "program": "The DFT code for the forces and phonopy 4.13 for the interpolation, with our own scripts for the force constants and sums", "known_error": "In our tests of r²SCAN on insulators without moments, the highest optical frequency at Γ, without any longitudinal shift, was typically 1.3% from the measured one (91 crystals) and the entropy at 298 K 1.2% (62), with nine in ten within about 6 and 4%, but one soft polar mode was 30% too low."}, "notes": ["The force constants are from frozen waves at 4 distinct wavevectors, on a superlattice that is at least 10 Å across.", "The LO–TO splitting is from Born charges and ε∞ found by perturbation theory with r²SCAN.", "The sums over the modes are given whether or not the crystal survives to each temperature, and leave out anharmonicity and thermal expansion.", "An instability between the calculated wavevectors could be missed, as could a weak one to a uniform strain.", "The Debye temperature is that of a Debye spectrum with the same mean frequency, and can lie far from the usual one, which rests on the sound waves.", "The dispersion's lines are in the reciprocal axes of the conventional cell, and run from Γ up to the wave that doubles the primitive cell. A point with * is interpolated, which is least sure for the lowest branches, and can make a real mode imaginary. At ζ = 0 the longitudinal modes have their shift for that direction.", "Wavevectors q are in the reciprocal axes of the conventional cell."], "values": {"has_imaginary_modes": false, "highest_frequency_cm-1": 1259, "optical_frequencies_at_gamma_cm-1": [146, 146, 147, 213, 213, 226, 295, 309, 309, 353, 625, 625, 660, 713, 753, 794, 794, 796, 843, 874, 926, 926, 936, 1073, 1073, 1150, 1248], "frequencies_at_zone_boundary_cm-1": {"q = (1/2, 1/2, 0)": [112, 121, 123, 124, 150, 172, 239, 260, 263, 313, 349, 351, 584, 585, 602, 603, 647, 655, 742, 750, 771, 775, 871, 873, 1039, 1043, 1076, 1097, 1250, 1259], "q = (1/2, 0, 1/2)": [118, 118, 137, 137, 149, 149, 249, 249, 333, 333, 366, 366, 499, 499, 625, 625, 633, 633, 740, 740, 830, 830, 912, 912, 988, 988, 1147, 1147, 1201, 1201], "q = (0, 0, 1)": [126, 126, 133, 157, 157, 179, 179, 202, 266, 291, 299, 299, 354, 619, 619, 659, 709, 768, 794, 797, 797, 848, 870, 930, 930, 936, 1079, 1079, 1148, 1248]}, "dispersion_cm-1": {"(ζ, 0, 0)": {"ζ = 0": [0, 0, 0, 146, 146, 147, 213, 222, 226, 295, 309, 309, 353, 625, 625, 660, 713, 753, 794, 795, 796, 843, 874, 926, 934, 936, 1073, 1150, 1220, 1248], "ζ = 1/2*": [106, 128, 136, 138, 143, 157, 236, 260, 330, 338, 365, 367, 498, 500, 624, 626, 632, 633, 735, 745, 829, 831, 911, 912, 988, 989, 1139, 1153, 1195, 1211], "ζ = 1": [126, 126, 133, 157, 157, 179, 179, 202, 266, 291, 299, 299, 354, 619, 619, 659, 709, 768, 794, 797, 797, 848, 870, 930, 930, 936, 1079, 1079, 1148, 1248]}, "(ζ, ζ, 0)": {"ζ = 0": [0, 0, 0, 146, 146, 147, 213, 222, 226, 295, 309, 309, 353, 625, 625, 660, 713, 753, 794, 795, 796, 843, 874, 926, 934, 936, 1073, 1150, 1220, 1248], "ζ = 1/4*": [81, 88, 134, 137, 146, 148, 225, 253, 273, 315, 325, 410, 444, 511, 626, 639, 699, 721, 730, 748, 777, 857, 867, 870, 1008, 1023, 1073, 1133, 1231, 1245], "ζ = 1/2": [112, 121, 123, 124, 150, 172, 239, 260, 263, 313, 349, 351, 584, 585, 602, 603, 647, 655, 742, 750, 771, 775, 871, 873, 1039, 1043, 1076, 1097, 1250, 1259]}, "(0, 0, ζ)": {"ζ = 0": [0, 0, 0, 146, 146, 147, 213, 213, 295, 306, 309, 309, 353, 625, 625, 660, 713, 768, 794, 794, 796, 843, 874, 926, 926, 936, 1073, 1073, 1150, 1248], "ζ = 1/2*": [79, 79, 128, 140, 152, 152, 201, 201, 293, 294, 304, 304, 353, 622, 622, 660, 711, 768, 795, 796, 796, 845, 872, 928, 928, 936, 1076, 1076, 1149, 1248], "ζ = 1": [126, 126, 133, 157, 157, 179, 179, 202, 266, 291, 299, 299, 354, 619, 619, 659, 709, 768, 794, 797, 797, 848, 870, 930, 930, 936, 1079, 1079, 1148, 1248]}}, "density_of_states": {"bin_width_cm-1": 100, "percent_of_modes": [1, 19, 10, 10, 3, 3, 12, 11, 10, 5, 6, 5, 5]}, "mean_frequency_cm-1": 592, "mean_frequency_by_element_cm-1": {"Sr": 142, "B": 735, "C": 674}, "debye_temperature_of_the_mean_frequency_K": 1136, "widest_gap_cm-1": 27, "branch_groups": [{"branches": 26, "range_cm-1": [0, 1046], "kinetic_energy_percent": {"B": 40, "C": 37, "Sr": 23}}, {"branches": 4, "range_cm-1": [1073, 1259], "kinetic_energy_percent": {"C": 60, "B": 40}}], "zero_point_energy_meV_per_atom": 110.1, "vibrational_free_energy_meV_per_atom": {"50 K": 110, "100 K": 109, "200 K": 103, "298 K": 93, "600 K": 32, "1000 K": -96}, "vibrational_entropy_J_per_K_mol_atoms": {"50 K": 0.7, "100 K": 3.0, "200 K": 8.2, "298 K": 12.9, "600 K": 25.1, "1000 K": 36.2}, "isochoric_heat_capacity_J_per_K_mol_atoms": {"50 K": 1.8, "100 K": 5.2, "200 K": 10.0, "298 K": 13.9, "600 K": 20.4, "1000 K": 23.1}, "isochoric_specific_heat_at_298_K_J_per_g_K": 0.521, "mean_on_site_force_constant_N_per_m": {"Sr": 115, "B": 392, "C": 404}, "rms_displacement_along_one_axis_at_298_K_Å": {"Sr": 0.072, "B": 0.065, "C": 0.071}, "rms_displacement_along_one_axis_at_0_K_Å": {"Sr": 0.038, "B": 0.052, "C": 0.054}, "rms_displacement_by_axis_at_298_K_Å": {"Sr": {"c": 0.073, "perpendicular to c": 0.071}, "B": {"c": 0.077, "perpendicular to c": 0.058}, "C": {"c": 0.093, "perpendicular to c": 0.056}}}, "structure": {"cell": {"a": 5.395, "c": 8.146}, "sites": [["Sr", "4a", 0, 0, 0.25], ["B", "8h", 0.1396, 0.6396, 0], ["C", "8h", 0.3416, 0.8416, 0]], "relaxed_in": "r²SCAN", "starting_structure": "a calculated one, made by putting other elements into a structure from the Materials Project or the Crystallography Open Database and relaxing it with the learned potential PET-OMat"}, "ground_state": {"method": "r²SCAN", "program": "dft", "energy_above_hull_meV_per_atom": 0, "magnetic_order": "none"}, "notes_on_the_results": {"notes": ["The optical frequencies at Γ are without the shift of the longitudinal modes, which takes none above the highest.", "The zone's boundary is listed only where a wave doubles the cell. The softest mode there has 99% of its kinetic energy on Sr, and moves the atoms mostly perpendicular to c. Sr moves furthest.", "The remaining notes are on the crystal's structure and ground state.", "At its size, the gap in r²SCAN is typically 20 to 40% too narrow, by our tests, and can be under half the real one."]}, "run_times": {"this_property": ["r²SCAN single point (10 atoms, 8×8×8 k-mesh): 12 s on 4 vCPUs (AMD EPYC).", "r²SCAN single point, 22 runs: from 11 s (10 atoms, 8×8×8 k-mesh) to 28 s (20 atoms, 256 k-points) on 16 vCPUs (AMD EPYC), summing to 7.0 min.", "r²SCAN DFPT permittivity and Born charges with their ground state (10 atoms, 7×7×7 k-mesh, 11×11×11 k-mesh for the density and further k-points of its own for the field's response): 25 s on 16 vCPUs (AMD EPYC).", "phonopy, phonon spectrum and thermal properties from given force constants (10 atoms): 3 s on 4 vCPUs (AMD EPYC).", "phonopy, phonon density of states from given force constants (10 atoms): 3 s on 4 vCPUs (AMD EPYC).", "phonopy, phonon dispersion from given force constants (10 atoms): 2 s on 4 vCPUs (AMD EPYC).", "Together these used 2.0 vCPU-hours."]}}